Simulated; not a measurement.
{"formula": "Tl2ZrI5Cl", "space_group": "I4mm", "property": "spin–orbit splittings at the band edges", "method": {"name": "r²SCAN with spin–orbit coupling", "program": "dft", "known_error": "In our tests on 11 semiconductors with no atom heavier than tellurium, r²SCAN's split-off energies were typically 5% under the measured ones (in Carrier and Wei, arXiv:cond-mat/0403409), while its gaps are usually too narrow, and its spin splittings have had only one test against measurement (Sakano et al., arXiv:1205.3005)."}, "notes": ["The bands, and so the gap, were made self-consistent with spin–orbit coupling, with no atom moved.", "The remaining notes are on the crystal's structure and ground state.", "The gap of a halide in r²SCAN+rVV10 is typically 25 to 35% too narrow, by our tests.", "With spin–orbit coupling a gap in r²SCAN+rVV10 is usually too narrow, so it needn't be nearer the real one than the gap without."], "caution": "The crystal's structure or ground state is in some doubt; see the notes after the results.", "values": {"r²SCAN_gap_without_the_coupling_eV": 1.57, "r²SCAN_gap_with_the_coupling_eV": 1.39, "valence_top_at": "Γ", "conduction_bottom_at": "Γ", "valence_spin_splitting_meV": 0, "valence_spin_splitting_coefficient_α_eV_Å": 0.09, "conduction_spin_splitting_meV": 0, "conduction_spin_splitting_coefficient_α_eV_Å": "under 0.05"}, "structure": {"cell": {"a": 8.097, "c": 10.501}, "sites": [["Tl", "4b", 0, 0.5, 0], ["Zr", "2a", 0, 0, 0.2276], ["I", "2a", 0, 0, 0.9588], ["I", "8c", 0.2502, 0.2502, 0.216], ["Cl", "2a", 0, 0, 0.4576]], "relaxed_in": "r²SCAN+rVV10", "starting_structure": "a calculated one from the Alexandria database"}, "ground_state": {"method": "r²SCAN+rVV10", "program": "dft", "energy_above_hull_meV_per_atom": 50, "magnetic_order": "none"}, "notes_on_the_results": {"notes": ["Without the coupling, neither edge is a threefold level that lies clear of the other bands, so no split-off energy is given.", "Spins at the valence edge: the band's two branches lie within 1 meV of each other. Near Γ they part by 2αk, with a linear coefficient α of 0.09 eV Å across [0 0 1] and next to nothing along it. The two branches carry next to no spin.", "Spins at the conduction edge: the band's two branches lie within 1 meV of each other. Near Γ they have no splitting that is linear in k, or one with a coefficient under 0.05 eV Å. The fit gives about 0.009, which is too small to be resolved here.", "The remaining notes are on the crystal's structure and ground state.", "The crystal's relaxation moved far from the starting structure.", "The crystal's strongest bonds, judged by their lengths, formed layers before its relaxation, and now form a three-dimensional network."]}, "run_times": {"this_property": ["r²SCAN single point, 2 runs (9 atoms): 14 s (3×3×3 k-mesh) and 25 s (5×5×5 k-mesh) on 4 vCPUs (Intel Xeon).", "r²SCAN single point with band energies, 4 runs (9 atoms, 3×3×3 k-mesh): from 15 s (bands at 5 k-points) to 26 s (bands at 30 k-points) on 4 vCPUs (Intel Xeon), summing to 78 s.", "r²SCAN+SOC single point with band energies (9 atoms, 3×3×3 k-mesh, with a search for the band edges over many further k-points): 36 s on 16 vCPUs (Intel Xeon).", "Together these used 17 vCPU-minutes."]}}